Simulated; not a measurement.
{"formula": "Y2Pd4SnGe3", "space_group": "P-4m2", "property": "Mössbauer parameters", "of": {"nucleus": "119Sn"}, "method": {"name": "r²SCAN", "program": "dft", "known_error": "In our tests its isomer shifts missed 27 measured ones by 0.12 mm/s on average, and its splittings were typically a quarter off, and too large for tin(II)."}, "notes": ["The parameters are for atoms at rest. Velocities are for the γ ray of 23.87 keV. The splitting has the sign of eQVzz, for the excited level's tabulated quadrupole moment Q of −132 mb (Stone, IAEA, INDC(NDS)-0833, 2021).", "The isomer shift is against CaSnO₃ or SnO₂, from the density at the nucleus by a straight line that is fitted to the measured shifts of 27 sites. How well it ranks similar crystals hasn't been tested.", "Spin–orbit coupling is left out, which can move the gradients at and beside Sn. In our tests it moved some heavy elements' by next to nothing, and Bi's in Bi₂Se₃ by over half."], "values": {"sites": {"Sn": {"isomer_shift_mm_per_s": 1.74, "quadrupole_splitting_mm_per_s": 1.1, "Vzz_1e21_V_per_m2": -13.3, "asymmetry": 0, "Vzz_axis": "along c"}}}, "structure": {"cell": {"a": 4.183, "c": 10.882}, "sites": [["Y", "2g", 0, 0.5, 0.2333], ["Pd", "1a", 0, 0, 0], ["Pd", "1b", 0.5, 0.5, 0], ["Pd", "2g", 0, 0.5, 0.6486], ["Sn", "1c", 0.5, 0.5, 0.5], ["Ge", "1d", 0, 0, 0.5], ["Ge", "2g", 0, 0.5, 0.8707]], "relaxed_in": "r²SCAN", "starting_structure": "a calculated one from the Alexandria database"}, "ground_state": {"method": "r²SCAN", "program": "dft", "energy_above_hull_meV_per_atom": 52, "magnetic_order": "none"}, "notes_on_the_results": {"notes": ["By Löwdin's projections, Sn's valence shell holds 1.34 s and 2.76 p electrons, of which the p orbital along the axis of Vzz holds 1.09 electrons, and the two across it 0.83 each on average. These counts move charge from anions to cations, so they compare only between sites with like neighbours, and to about 0.03 electron. In our tests such counts followed large changes of a gradient, but not always those of about 10%. In a few test crystals an s electron was worth about +3.6 mm/s of shift, and a p electron −0.4."]}, "run_times": {"this_property": ["r²SCAN single point with electric field gradients (10 atoms, 2,000 k-points): 26 s on 16 vCPUs (AMD EPYC).", "r²SCAN single point with electric field gradients (10 atoms, 968 k-points): 52 s on 4 vCPUs (AMD EPYC).", "r²SCAN single point (10 atoms, 432 k-points): 27 s on 4 vCPUs (AMD EPYC).", "Together these used 12 vCPU-minutes."]}}